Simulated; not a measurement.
{"formula": "ReAlGe", "space_group": "I4mm", "property": "electric field gradients and quadrupole couplings", "method": {"name": "r²SCAN", "program": "dft", "known_error": "In our tests on 74 crystals, 83 quadrupole couplings of various elements lay typically 10% from the measured ones, and within 25% four times in five, though small ones can be far off."}, "notes": ["The gradients are for atoms at rest. Vzz is the tensor's principal value of largest size. A coupling is the size of eQVzz/h, for the isotope's tabulated quadrupole moment Q (Stone, IAEA, INDC(NDS)-0833, 2021). The gradients are calculated with harder PAW data than usual, which can change the gradients at elements other than Re by about a tenth.", "Spin–orbit coupling is left out, which can move the gradients at and beside Re. In our tests it moved some heavy elements' by next to nothing, and Bi's in Bi₂Se₃ by over half.", "The remaining notes are on the crystal's structure and ground state.", "In an intermetallic compound, boride, carbide or silicide of a transition metal, the gap in r²SCAN can be too wide as well as too narrow.", "With spin–orbit coupling a gap in r²SCAN is usually too narrow, so it needn't be nearer the real one than the gap without."], "values": {"sites": {"Re": {"Vzz_1e21_V_per_m2": -19.3, "asymmetry": 0.0, "Vzz_axis": "along c (along its bonds to Al and Ge)", "isotope": "187Re", "quadrupole_coupling_size_MHz": 906, "highest_NQR_line_MHz": 272}, "Al": {"Vzz_1e21_V_per_m2": -1.79, "asymmetry": 0.0, "isotope": "27Al", "quadrupole_coupling_size_MHz": 6.35, "highest_NQR_line_MHz": 1.9}, "Ge": {"Vzz_1e21_V_per_m2": -1.66, "asymmetry": 0.0, "isotope": "73Ge", "quadrupole_coupling_size_MHz": 7.88, "highest_NQR_line_MHz": 1.31}}}, "structure": {"cell": {"a": 3.24, "c": 8.127}, "sites": [["Re", "2a", 0, 0, 0], ["Al", "2a", 0, 0, 0.3321], ["Ge", "2a", 0, 0, 0.6585]], "relaxed_in": "r²SCAN", "starting_structure": "a calculated one from the Materials Project"}, "ground_state": {"method": "r²SCAN", "program": "dft", "energy_above_hull_meV_per_atom": 0, "magnetic_order": "none"}, "notes_on_the_results": {"notes": ["By Löwdin's projections, Re's d orbitals hold 6.36 electrons, and dxy + dx²−y² − (dxz + dyz)/2 − dz² is −0.17, with z along the axis of Vzz. These counts move charge from anions to cations, so they compare only between sites with like neighbours, and to about 0.03 electron. A positive imbalance makes Vzz more positive, but uneven p orbitals, which aren't counted, often outweigh it."]}, "run_times": {"this_property": ["r²SCAN single point with electric field gradients (3 atoms, 864 k-points, 800 eV cutoff): 12 s on 4 vCPUs (Intel Xeon).", "r²SCAN single point (3 atoms, 864 k-points): 6 s on 4 vCPUs (Intel Xeon).", "Together these used 72 vCPU-seconds."]}}